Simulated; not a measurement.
{"formula": "La2SnS5", "space_group": "Pbam", "property": "Mössbauer parameters", "of": {"nucleus": "119Sn"}, "method": {"name": "r²SCAN", "program": "dft", "known_error": "In our tests its isomer shifts missed 27 measured ones by 0.12 mm/s on average, and its splittings were typically a quarter off, and too large for tin(II)."}, "notes": ["The parameters are for atoms at rest. The splitting has the sign of eQVzz, for the excited nucleus's tabulated quadrupole moment Q of −132 mb (Stone, IAEA, INDC(NDS)-0833, 2021).", "The isomer shift is against CaSnO₃ or SnO₂, from the density at the nucleus by a straight line that is fitted to measured shifts. How well it ranks similar crystals hasn't been tested.", "Spin–orbit coupling is left out, which can move the gradients at and beside Sn. In our tests it moved some heavy elements' by next to nothing, and Bi's in Bi₂Se₃ by over half.", "The remaining notes are on the crystal's structure and ground state.", "The ground state's two gaps alone don't show whether spin–orbit coupling has inverted the bands."], "caution": "The crystal's structure or ground state is in some doubt; see the notes after the results.", "structure": {"cell": {"a": 7.979, "b": 11.352, "c": 4.024}, "sites": [["La", "4g", 0.0741, 0.3312, 0], ["Sn", "2b", 0, 0, 0.5], ["S", "2d", 0, 0.5, 0.5], ["S", "4g", 0.1866, 0.0697, 0], ["S", "4h", 0.1432, 0.7987, 0.5]], "relaxed_in": "r²SCAN", "starting_structure": "a calculated one from the Materials Project"}, "values": {"sites": {"Sn": {"isomer_shift_mm_per_s": 1.27, "quadrupole_splitting_mm_per_s": -0.37, "Vzz_1e21_V_per_m2": 4.27, "asymmetry": 0.55, "Vzz_axis": "at 88° to its shortest bond (to S)"}}}, "ground_state": {"method": "r²SCAN", "program": "dft", "energy_above_hull_meV_per_atom": 0, "magnetic_order": "none"}, "notes_on_the_results": {"notes": ["By Löwdin's projections, Sn's valence shell holds 1.21 s and 1.96 p electrons, of which the p orbital along the axis of Vzz holds 0.64 electrons, and the two across it 0.66 each on average. These counts move charge from anions to cations, so they compare only between sites with like neighbours, and to about 0.03 electron. So small an imbalance says little about the gradient. In a few test crystals an s electron was worth about +3.6 mm/s of shift, and a p electron −0.4.", "The remaining notes are on the crystal's structure and ground state.", "In r²SCAN, a gap as narrow as this crystal's is often half the real one, or less."]}, "run_times": {"this_property": ["r²SCAN single point with electric field gradients (16 atoms, 120 k-points): 24 s on 4 vCPUs (AMD EPYC).", "r²SCAN single point (16 atoms, 120 k-points): 40 s on 4 vCPUs (AMD EPYC).", "Together these used 4.3 vCPU-minutes."]}}